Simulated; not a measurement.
{"formula": "Y6Ag2S", "space_group": "P2_1/c", "property": "magnetic ground state among collinear orders", "method": {"name": "r²SCAN", "program": "dft", "known_error": "On metals with no moment on V to Ni or in an f shell in our tests, it told rightly whether a magnet has a net moment or is an antiferromagnet in 4 of 7, gave moments to 7 of 18 that have no magnetic order, and made weak magnets' moments several times too large. Its competing phases and elements may have used any of our builds. Put on one zero, their energies agreed within 0.13 meV per atom in nine of ten, but about one magnetic run in fifty ended in another state."}, "notes": ["The moments are spins alone, and a site's is that within a sphere whose radius is about 0.4 of its atom's shortest bond.", "A label such as Y1 counts that element's sites, in the structure's order."], "caution": "Some of these results are doubtful; see the notes after them.", "values": {"magnetic_order": "ferromagnetic", "kind_of_order_is_decided_in_this_method": false, "net_moment_μB_per_formula_unit": 1.66, "magnetisation_T": 0.078, "site_moments_μB": {"Y1": 0.08, "Y2": 0.09, "Y3": 0.07}, "spin_polarisation_at_fermi_level_percent": -1, "list_of_orders": [{"order": "parallel spins", "energy_meV_per_magnetic_atom": 0}, {"order": "no moments", "energy_meV_per_magnetic_atom": 13.6}]}, "structure": {"cell": {"a": 6.603, "b": 7.384, "c": 11.94, "beta": 121.4}, "sites": [["Y", "4e", 0.112, 0.033, 0.2545], ["Y", "4e", 0.2305, 0.6748, 0.061], ["Y", "4e", 0.3946, 0.1957, 0.0624], ["Ag", "4e", 0.3226, 0.1073, 0.7602], ["S", "2a", 0, 0, 0]], "relaxed_in": "r²SCAN", "starting_structure": "a calculated one from the Alexandria database"}, "ground_state": {"method": "r²SCAN", "program": "dft", "energy_above_hull_meV_per_atom": 29}, "notes_on_the_results": {"notes": ["By their coarse meshes of k-points, the list's energies can be several meV off.", "The polarisation is averaged over about 0.1 eV, and is negative since it favours the minority spin.", "The magnetic order is undecided, since a rougher run with opposed spins, which are slight within the atomic spheres, ended near or below parallel spins and wasn't followed up. The values are for the lowest of the other states. The pairs that S bridges at over 140° are Y–S–Y at 5.44 Å (180°) and 5.47 Å (180°). DFT often gives a metal weak moments that the real one lacks, so this one's may not be real.", "No state is clearly lower than this one, of those found from ten collinear starts. The list's distances and energies, per Y, are from rougher runs with fewer k-points, on the structure relaxed from parallel spins. With the two compared states relaxed and with the full k-points, the best other state lies 10.8 meV per Y higher. Most of the moment lies outside the spheres of the atoms that count as magnetic, so these energies aren't couplings between those atoms' spins. One rougher run, whose opposed spins are slight within the atomic spheres, ended 2.4 meV per Y above parallel spins, and isn't counted among the other states. So parallel spins may lead by less or not at all."]}}